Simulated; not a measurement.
{"film": "amorphous Ta₂O₅", "guest": "V", "method": "Plane-wave PAW DFT in our DFT code, at Γ, in fixed periodic cells with one added atom of the guest. Many starts were proposed by a learned potential, and r²SCAN found every structure here, with a cutoff of 330 eV, coarse grids and a held total spin. Energies are single points at those structures, with a free spin and the program's search for lower electronic states, in r²SCAN, r²SCAN+rVV10 and PBEsol at 570 eV, and in HSE06 and DD-PBE0 at 510 eV. (The cutoffs are smooth, and the program's warnings quote their upper ends, 10% higher.) Another method may prefer another site, spin or path than r²SCAN's. DD-PBE0 is PBE0 with 1/ε∞ of exact exchange, here 0.23. A full shell with a wide gap was tested for a magnetic state only in r²SCAN. There is no spin–orbit coupling, and no thermal or zero-point term. A cell's highest filled and lowest empty Kohn–Sham levels are given where they lie at the guest, shifted for its images, which can put them outside the gap.", "cells": "The film is modelled by 6 periodic cells, with no surface, which were chosen from 8 for a low energy and a wide gap. First the learned potential PET-MAD-S 1.6 quenched them from the melt at a median rate of about 70 K/ps, with springs to keep hot anions from pairing. r²SCAN, in an earlier build of our DFT code, then aged each by keeping whichever of over 100 local disturbances lowered it, and r²SCAN+rVV10 relaxed it to zero stress. This record uses 3 of them.", "check_against_measurements": "We found no measured energy of solution or charge level to check these against. Ten ions' bonds in silica, two silicate glasses and As₂Se₃ were a mean of 3.7% from those in X-ray absorption, and mostly too long, which missed our mark of 3%. The measured ions have compensating charges nearby, which these lack, and six are in a glass of another composition.", "known_errors": "Cells scatter by a median 0.14 eV, and in 10 trials another seed's first search moved the stablest energy by a mean of 0.15 eV (each about 6% of a typical one), and at worst by 0.65 eV. In cells four times as large, 9 energies at charge +1 moved by a mean of 0.02 eV (about 1%), 16 at +2 by 0.10 eV (2%), and 10 at higher charges by 0.25 eV (5%), and at worst by 0.53 eV. About a tenth of charged sites have a potential that is centred away from the guest, and can be further off. VASP's r²SCAN, at the same structures, differed from 21 energies of solution by a mean of 0.04 eV (1.5%). A search twice as hard found a site over 0.1 eV lower for 16 of 81 charges, and ended that much higher for 3. Real films have rarer and deeper sites, and other defects, than a few small cells do, and their density may differ.", "film_alone": {"atoms_in_a_cell": {"O": 75, "Ta": 30}, "density_g_per_cm3": 7.82, "r²SCAN_permittivity_at_Γ_as_a_median_of_three_cells": {"static": 22.33, "optical": 4.35}, "gap_at_Γ_eV": {"r²SCAN": 3.74, "r²SCAN+rVV10": 3.73, "HSE06": 4.81, "DD-PBE0": 5.39}}, "definitions": "An energy of solution is that of moving one atom from its own crystal (bcc V, relaxed in each semilocal method on a dense mesh), or from the vacuum, to the lowest site found in a cell. Any electrons go to or from the middle of that method's gap. A real contact sets another Fermi level, and each eV higher adds the charge × 1 eV, so a negative energy needn't mean that the metal dissolves. A charge is the whole cell's, and needn't be the guest's oxidation state. Its images are corrected by Kumagai and Oba's scheme. Charges from 0 to +5 were tried. A learned potential relaxed over 100 starts in a cell, in its voids and its bonds, and at each charge r²SCAN relaxed the lowest few and some others. In cell 1 r²SCAN also started from low sites found there for Cr, Ir and Sn. In cell 2 r²SCAN also started from low sites found there for Hf, Au and Sn. In cell 3 r²SCAN also started from low sites found there for W, Ti and Cr. The guest replaces no atom, so a slow reaction with the film could end lower. A charge has values only if r²SCAN leaves no loose electron, hole or spin in the film in at least half of the cells, though the film's own bonds may take up or give a pair of electrons. A level under 0 or over the gap lies in a band. Two of the film's atoms count as bonded up to 0.33 Å over their covalent radii's sum, unless both are Si, Ge, B or P and they share two or more N, O or C neighbours. A bond is listed as broken or made only if their distance also changes by over 0.5 Å, and a metal's contacts with metals, Si or Ge aren't listed.", "stablest_charge_at_mid-gap": {"r²SCAN": "+4", "r²SCAN+rVV10": "+4", "PBEsol": "+4", "HSE06": "+4", "DD-PBE0": "+4"}, "its_mean_energy_of_solution_eV": {"from_the_free_atom": {"r²SCAN": -8.62, "r²SCAN+rVV10": -8.97, "PBEsol": -9.24, "HSE06": -8.66, "DD-PBE0": -8.67}}, "references'_moments_μB": {"the_free_atom": 5.0}, "mean_charge_levels_over_the_valence_edge_eV": {"r²SCAN": {"+5/+4": 1.42, "+4/+3": 2.09}, "r²SCAN+rVV10": {"+5/+4": 1.41, "+4/+3": 2.07}, "PBEsol": {"+5/+4": 1.55, "+4/+3": 2.26, "+3/+2": 2.53}, "HSE06": {"+5/+4": 1.66, "+4/+3": 2.52, "+3/+2": 3.42}, "DD-PBE0": {"+5/+4": 1.99, "+4/+3": 2.84, "+3/+2": 3.71}}, "methods_agree_on": {"the_stablest_charge": true, "the_sign_from_its_crystal": true, "the_sign_from_the_free_atom": true}, "by_charge": {"+2": {"mean_from_its_crystal_eV": {"r²SCAN": -2.93, "r²SCAN+rVV10": -3.03, "PBEsol": -1.75}, "mean_from_the_free_atom_eV": {"r²SCAN": -7.58, "r²SCAN+rVV10": -7.94, "PBEsol": -7.73, "HSE06": -7.53, "DD-PBE0": -7.51}, "r²SCAN_lowest_sites": {"cell 1": {"charge_correction_in_that_eV": 0.32, "film's_bonds_changed": "none", "neighbours_Å": "O 1.98, O 2.06, O 2.14, O 2.16, O 2.16, O 2.23", "guest's_Bader_charge_e": 1.65, "cell's_moment_μB": 3.0, "guest's_Hirshfeld_moment_μB": 2.39, "highest_filled_level": {"over_the_film's_valence_edge_eV": 2.4, "share_on_the_guest": 0.78}}, "cell 2": {"charge_correction_in_that_eV": 0.3, "film's_bonds_changed": {"broken": {"Ta–O": 6}, "made": {"Ta–O": 7}}, "neighbours_Å": "O 2.05, O 2.09, O 2.14, O 2.19, O 2.22, O 2.37", "guest's_Bader_charge_e": 1.63, "cell's_moment_μB": 3.0, "guest's_Hirshfeld_moment_μB": 2.56, "highest_filled_level": {"over_the_film's_valence_edge_eV": 2.88, "share_on_the_guest": 0.77}}, "cell 3": {"charge_correction_in_that_eV": 0.32, "film's_bonds_changed": "none", "neighbours_Å": "O 2.03, O 2.05, O 2.07, O 2.08, O 2.10, O 2.23", "guest's_Bader_charge_e": 1.65, "cell's_moment_μB": 3.0, "guest's_Hirshfeld_moment_μB": 2.37, "highest_filled_level": {"over_the_film's_valence_edge_eV": 2.41, "share_on_the_guest": 0.77}}}}, "+3": {"mean_from_its_crystal_eV": {"r²SCAN+rVV10": -3.86, "PBEsol": -2.65}, "mean_from_the_free_atom_eV": {"r²SCAN": -8.4, "r²SCAN+rVV10": -8.77, "PBEsol": -8.62, "HSE06": -8.55, "DD-PBE0": -8.52}, "r²SCAN_lowest_sites": {"cell 1": {"charge_correction_in_that_eV": 0.63, "film's_bonds_changed": "none", "neighbours_Å": "O 1.85, O 1.90, O 1.91, O 2.01, O 2.29", "guest's_Bader_charge_e": 1.93, "cell's_moment_μB": 2.0, "guest's_Hirshfeld_moment_μB": 1.76, "highest_filled_level": {"over_the_film's_valence_edge_eV": 1.44, "share_on_the_guest": 0.77}, "lowest_empty_level": {"over_the_film's_valence_edge_eV": 3.16, "share_on_the_guest": 0.44}}, "cell 2": {"charge_correction_in_that_eV": 0.57, "film's_bonds_changed": {"broken": {"Ta–O": 6}, "made": {"Ta–O": 6}}, "neighbours_Å": "O 1.96, O 2.01, O 2.02, O 2.02, O 2.19, O 2.23", "guest's_Bader_charge_e": 1.97, "cell's_moment_μB": 2.0, "guest's_Hirshfeld_moment_μB": 1.82, "highest_filled_level": {"over_the_film's_valence_edge_eV": 1.21, "share_on_the_guest": 0.77}, "lowest_empty_level": {"over_the_film's_valence_edge_eV": 2.98, "share_on_the_guest": 0.66}}, "cell 3": {"charge_correction_in_that_eV": 0.73, "film's_bonds_changed": "none", "neighbours_Å": "O 1.92, O 1.96, O 1.98, O 2.05, O 2.10, O 2.17", "guest's_Bader_charge_e": 1.98, "cell's_moment_μB": 2.0, "guest's_Hirshfeld_moment_μB": 1.74, "highest_filled_level": {"over_the_film's_valence_edge_eV": 1.29, "share_on_the_guest": 0.74}, "lowest_empty_level": {"over_the_film's_valence_edge_eV": 2.83, "share_on_the_guest": 0.69}}}}, "+4": {"mean_from_the_free_atom_eV": {"r²SCAN": -8.62, "r²SCAN+rVV10": -8.97, "PBEsol": -9.24, "HSE06": -8.66, "DD-PBE0": -8.67}, "r²SCAN_lowest_sites": {"cell 1": {"charge_correction_in_that_eV": 0.93, "film's_bonds_changed": {"broken": {"Ta–O": 2}, "made": {"Ta–O": 3}}, "neighbours_Å": "O 1.73, O 1.83, O 1.86, O 1.91, O 2.03", "guest's_Bader_charge_e": 2.17, "cell's_moment_μB": 1.0, "guest's_Hirshfeld_moment_μB": 0.93, "highest_filled_level": {"over_the_film's_valence_edge_eV": 0.97, "share_on_the_guest": 0.74}, "lowest_empty_level": {"over_the_film's_valence_edge_eV": 2.45, "share_on_the_guest": 0.64}}, "cell 2": {"charge_correction_in_that_eV": 0.92, "film's_bonds_changed": {"broken": {"Ta–O": 14}, "made": {"Ta–O": 12}}, "guest's_Bader_charge_e": 2.16, "cell's_moment_μB": 1.0, "guest's_Hirshfeld_moment_μB": 0.95, "highest_filled_level": {"over_the_film's_valence_edge_eV": 0.98, "share_on_the_guest": 0.73}, "lowest_empty_level": {"over_the_film's_valence_edge_eV": 2.44, "share_on_the_guest": 0.61}}, "cell 3": {"charge_correction_in_that_eV": 1.0, "film's_bonds_changed": {"broken": {"Ta–O": 3}, "made": {"Ta–O": 2}}, "neighbours_Å": "O 1.74, O 1.81, O 1.86, O 1.96, O 2.00", "guest's_Bader_charge_e": 2.19, "cell's_moment_μB": 1.0, "guest's_Hirshfeld_moment_μB": 0.92, "highest_filled_level": {"over_the_film's_valence_edge_eV": 1.16, "share_on_the_guest": 0.71}, "lowest_empty_level": {"over_the_film's_valence_edge_eV": 2.42, "share_on_the_guest": 0.62}}}}}, "charges_with_no_value": {"0": "In r²SCAN an electron lies in the film, away from the guest, in most or all of the cells.", "+1": "In r²SCAN an electron lies in the film, away from the guest, in most or all of the cells."}, "run_times": ["the guest's starting places, by geometry alone, 3 runs: 5 to 8 s each on 4 vCPUs (AMD EPYC 9755).", "relaxations with a learned potential, and not DFT, 36 runs (106 atoms): 6 to 19 s each on one shared H100.", "relaxations at each charge, in r²SCAN at the searches' cutoff, in our DFT code, 3 runs (106 atoms): 179 to 235 s each on one H100.", "relaxations at each charge, in r²SCAN at the searches' cutoff, in our DFT code, 13 runs (106 atoms): 373 to 1,817 s each on 4 vCPUs (AMD EPYC 9755).", "single points in r²SCAN, then r²SCAN+rVV10, then PBEsol, with the search for lower states, in our DFT code, 15 runs (105 to 106 atoms): 105 to 580 s each on 8 vCPUs (AMD EPYC, AMD EPYC 9755, AMD EPYC 9845).", "single points in HSE06, then DD-PBE0, with the search for lower states, in our DFT code, 3 runs (105 atoms): 15 to 18 s each on one H200.", "relaxations of the film with the guest taken out, in r²SCAN at the searches' cutoff, in our DFT code, 7 runs (105 atoms): 232 to 779 s each on 4 vCPUs (AMD EPYC 9755).", "single points in HSE06, then DD-PBE0, with the search for lower states, in our DFT code, 12 runs (106 atoms): 17 to 92 s each on one H100.", "single points in r²SCAN, with the search for lower states, in our DFT code, 6 runs (105 atoms): 210 to 416 s each on 8 vCPUs (AMD EPYC 9755).", "the free atom in r²SCAN, in our DFT code (1 atoms): 92 s on 8 vCPUs (AMD EPYC).", "the free atom in r²SCAN+rVV10, in our DFT code (1 atoms): 97 s on 8 vCPUs (AMD EPYC).", "the free atom in PBEsol, in our DFT code (1 atoms): 85 s on 8 vCPUs (AMD EPYC).", "the free atom in HSE06, in our DFT code (1 atoms): 114 s on 8 vCPUs (AMD EPYC).", "the free atom in DD-PBE0, in our DFT code (1 atoms): 277 s on 8 vCPUs (AMD EPYC 9755).", "the guest's own crystal, relaxed in r²SCAN, in our DFT code (1 atoms): 15 s on 8 vCPUs (AMD EPYC).", "the guest's own crystal, relaxed in r²SCAN+rVV10, in our DFT code (1 atoms): 14 s on 8 vCPUs (AMD EPYC).", "the guest's own crystal, relaxed in PBEsol, in our DFT code (1 atoms): 9 s on 8 vCPUs (AMD EPYC)."]}